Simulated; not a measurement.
{"formula": "SrCa(CO3)2", "space_group": "Pmc2_1", "property": "point defect", "of": {"defect": "La on Sr's site"}, "method": {"name": "HSE06 supercell at one k-point, with the atoms held where r²SCAN left them after a search in PBEsol, and corrected for its size", "program": "VASP 6.6.1, with our DFT code for the band gap and the permittivities, and pydefect 0.10.1 for the correction", "known_error": "Twenty donors' levels were 0.13 eV from measured ones on average, but the eight deeper than 0.1 eV were 0.3 off and the worst 1.2."}, "notes": ["Charges from +1 to −1 were calculated, in a supercell of 80 atoms whose images lie 10.5 Å apart. There, at one mean-value k-point, away from Γ, VASP relaxed eleven defect structures with PBEsol, and then, with r²SCAN, the best at each charge that the defect held. A relaxation stops, often at its first step in the second functional, once it is predicted to gain under 4 meV more in the first or 8 meV in the second, and that gain is counted. One that runs out of steps may have up to 50 meV left. The size correction (after Kumagai and Oba) uses a static permittivity of 6.3 to 9.4 by axis.", "Where La has a partly filled d or f shell, its levels are less sure, since its structures and spins come from semilocal functionals, and a hybrid too can misplace such a shell.", "This La has its usual valence at a charge of +1, so at −1 the last electrons may be trapped on the host's atoms beside it. Only the nearest neighbours are listed, so longer bonds may be left out.", "The remaining notes are on the crystal's structure and ground state.", "The gap in r²SCAN is typically 20 to 30% too narrow, by our tests."], "caution": "Some of these results are doubtful; see the notes after them.", "values": {"host_band_gap_eV": 6.79, "stable_charges": [1, -1], "transition_levels": [{"charges": "+1/-1", "above_valence_band_eV": 5.38, "below_conduction_band_eV": 1.41}]}, "structure": {"cell": {"a": 5.246, "b": 6.393, "c": 7.343}, "sites": [["Sr", "2a", 0, 0.1115, 0], ["Ca", "2b", 0.5, 0.4823, 0.2947], ["C", "2a", 0, 0.4139, 0.5835], ["C", "2b", 0.5, 0.0383, 0.3222], ["O", "2a", 0, 0.2436, 0.6702], ["O", "2b", 0.5, 0.1504, 0.881], ["O", "4c", 0.211, 0.4923, 0.041], ["O", "4c", 0.2884, 0.1372, 0.2967]], "relaxed_in": "r²SCAN", "starting_structure": "a calculated one from the Materials Project"}, "ground_state": {"method": "r²SCAN", "program": "our DFT code", "energy_above_hull_meV_per_atom": 3, "magnetic_order": "none"}, "notes_on_the_results": {"notes": ["VASP then ran HSE06 on three of the defect's structures and on the perfect cell, with the atoms held. Those are the states that were stable in r²SCAN or might become so, with any other spin that lay lowest in PBEsol but that neither of the two could hold, and the hybrid hasn't tested any other charge. The valence-band top is the perfect cell's highest level, moved by r²SCAN's step from its k-point to the true top, and the gap of 6.8 eV is HSE06's by our DFT code.", "As the Fermi level rises through the gap, the defect's charge goes from +1 to −1. (+1/−1) lies 5.38 eV above the valence-band top and 1.41 eV below the conduction-band bottom. It takes more than one electron at once (negative U), and there the charge 0 lies 0.10 eV higher.", "Counting from the valence-band top, the study from r²SCAN's energies, in the same gap, has (+1/−1) at 5.25 eV.", "At a charge of +1, it has 10 O at 2.48 to 2.70 Å and 3 C at 3.05 Å, where Sr had 10 O at 2.56 to 2.78 Å and 3 C at 3.09 Å. At a charge of −1, it has 8 O at 2.33 to 2.69 Å and 4 C at 2.81 to 3.07 Å, where Sr had 10 O at 2.56 to 2.78 Å and 3 C at 3.09 Å (of which 2 O are now 2.93 Å away), and lies 0.4 Å off the site.", "HSE06 often makes so wide a gap too narrow, by a few tenths of an eV or, in the widest, by over 2 eV, so levels may lie further from one edge or both than is given, and one just inside the true gap may be missed."]}, "run_times": {"this_property": ["Our DFT code, r²SCAN single point (20 atoms, 54 k-points): 20 s on 4 vCPUs (AMD EPYC).", "Our DFT code, HSE06 single point with band energies (20 atoms, 24 k-points, bands at 2 k-points): 55 s on 16 vCPUs (AMD EPYC).", "Our DFT code, r²SCAN single point with band energies (20 atoms, 72 k-points, bands at 4 k-points): 20 s on 4 vCPUs (AMD EPYC).", "Our DFT code, r²SCAN DFPT Γ-point phonons, permittivity and Born charges with their ground state (20 atoms, 54 k-points, further k-points of its own for the field's response): 51 s on 16 vCPUs (AMD EPYC).", "pydefect, finite-size charge corrections, 12 runs: 2 to 3 s each on 4 vCPUs, summing to 28 s.", "Its runs, timed or not, include those on the perfect crystal, and the semilocal search for the defect's structures."]}}